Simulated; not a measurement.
{"formula": "NaCuPdF6", "space_group": "P4_2nm", "property": "magnetic ground state among collinear orders", "method": {"name": "r²SCAN", "program": "dft", "known_error": "On oxides and halides that come out as metals without a U in our tests, it told rightly whether a magnet has a net moment or is an antiferromagnet in 25 of 44, and gave moments to 32 of 38 that have no magnetic order. Its competing phases and elements may have used any of our builds. Put on one zero, their energies agreed within 0.13 meV per atom in nine of ten, but about one magnetic run in fifty ended in another state."}, "notes": ["The moments are spins alone, and a site's is that within a sphere whose radius is about 0.4 of its atom's shortest bond.", "The polarisation is averaged over about 0.1 eV, and is negative since it favours the spin of the negative moments.", "Without a U, r²SCAN can turn an insulating oxide or halide with moments into a metal.", "r²SCAN can give a metal moments that are too large, or that the real one lacks, and can choose the wrong order."], "caution": "Some of these results are doubtful; see the notes after them.", "values": {"magnetic_order": "ferrimagnetic", "kind_of_order_is_decided_in_this_method": true, "net_moment_μB_per_formula_unit": 0.0, "site_moments_μB": {"Cu": 0.85, "Pd": [-0.58, -1.0]}, "spin_polarisation_at_fermi_level_percent": -100, "whole_band_gap_of_the_insulating_spin_eV": 2.05, "list_of_orders": [{"order": "the ground state's order (spins opposed in all of the Cu–Pd pairs at 3.23 Å, all at 3.77 Å and none of the Cu–Cu pairs at 4.86 Å)", "energy_meV_per_magnetic_atom": -186}, {"order": "spins opposed in half of the Cu–Pd pairs at 3.23 Å, all at 3.77 Å and none of the Cu–Cu pairs at 4.86 Å", "energy_meV_per_magnetic_atom": -168}, {"order": "spins opposed in none of the Cu–Pd pairs at 3.23 Å, all at 3.77 Å and none of the Cu–Cu pairs at 4.86 Å", "energy_meV_per_magnetic_atom": -153}, {"order": "no moments", "energy_meV_per_magnetic_atom": 0}]}, "structure": {"cell": {"a": 4.857, "c": 9.571}, "sites": [["Na", "2a", 0, 0, 0], ["Cu", "2a", 0, 0, 0.3302], ["Pd", "2a", 0, 0, 0.6677], ["F", "4c", 0.18, 0.18, 0.4955], ["F", "4c", 0.1995, 0.1995, 0.185], ["F", "4c", 0.2105, 0.2105, 0.8201]], "relaxed_in": "r²SCAN", "starting_structure": "a calculated one from the Alexandria database"}, "ground_state": {"method": "r²SCAN", "program": "dft", "energy_above_hull_meV_per_atom": 29}, "notes_on_the_results": {"notes": ["By their coarse meshes of k-points, the list's energies can be several meV off.", "Spins are opposed in all of the Cu–Pd pairs at 3.23 Å and in all at 3.77 Å.", "This is the lowest state found from 18 collinear starts. The list's distances and energies, per Cu or Pd atom, are from rougher runs with fewer k-points, on one structure close to the final one. With the two compared states relaxed and with the full k-points, this state lies 160 meV per Cu or Pd atom below the state without moments. The list leaves out further states, from −75 up.", "This order would keep the crystal's symmetry, but gains by a distortion that changes it, to which another order led.", "A distortion to a lower symmetry strains the crystal by up to 0.6% and shifts atoms by up to 0.09 Å, which is averaged out in the structure that is given. Before that averaging, half of Cu has 6 F (2 at 1.92, 2 at 1.93 and 2 at 2.08 Å) and half has 6 F (2 at 1.90, 2 at 1.99 and 2 at 2.09 Å); half of Pd has 6 F (2 at 2.04 and 4 at 2.13 Å) and half has 6 F (2 at 1.97, 2 at 1.99 and 2 at 2.10 Å).", "It is a half-metal, with its gap in the spin of the positive moments."]}}